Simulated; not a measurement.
{"formula": "Bi3O5", "space_group": "P-1", "property": "large polarons", "method": {"name": "r²SCAN, by Fröhlich's model and Feynman's solution of it, from the band masses, the Born charges and the vibrations at Γ", "program": "dft", "known_error": "In our tests on six simple semiconductors and halides, the electrons' coupling lay within 20% of the value that follows from measurements in five (listed by Devreese, arXiv:cond-mat/0004497) and was half of it in CuCl (whose measured phonon we took from memory), and holes, edges of d or f bands and compounds of Pb, Bi or Po weren't tested."}, "notes": ["The values leave out spin–orbit coupling.", "The remaining notes are on the crystal's structure and ground state.", "The gap in r²SCAN is typically 20 to 30% too narrow, by our tests."], "caution": "Some of these results are doubtful; see the notes after them.", "structure": {"cell": {"a": 5.748, "b": 6.689, "c": 8.087, "alpha": 69.87, "beta": 89.49, "gamma": 67.78}, "sites": [["Bi", "1a", 0, 0, 0], ["Bi", "1b", 0, 0, 0.5], ["Bi", "2i", 0.2915, 0.4031, 0.1604], ["Bi", "2i", 0.3288, 0.3581, 0.6457], ["O", "2i", 0.0712, 0.3017, 0.9735], ["O", "2i", 0.096, 0.3402, 0.3839], ["O", "2i", 0.1451, -0.0024, 0.768], ["O", "2i", 0.3573, 0.7228, 0.1444], ["O", "2i", 0.3922, 0.6845, 0.5502]], "relaxed_in": "r²SCAN", "starting_structure": "a calculated one from the Alexandria database"}, "values": {"electron_frohlich_coupling": null, "electron_polaron_binding_meV": null, "electron_polaron_mass_m_e": null, "hole_frohlich_coupling": null, "hole_polaron_binding_meV": null, "hole_polaron_mass_m_e": null, "mean_longitudinal_polar_phonon_meV": null}, "ground_state": {"method": "r²SCAN", "program": "dft", "energy_above_hull_meV_per_atom": 64, "magnetic_order": "none"}, "notes_on_the_results": {"notes": ["A vibration at Γ is imaginary, at 23i cm⁻¹, so the crystal would distort. That vibration's kinetic energy is 57% Bi and 43% O. The model can't be solved with that vibration. ε∞, which doesn't depend on the vibrations, is 5.96."]}, "run_times": {"this_property": ["r²SCAN DFPT Γ-point phonons, permittivity and Born charges with their ground state (16 atoms, 60 k-points, further k-points of its own for the field's response): 66 s on 16 vCPUs (AMD EPYC).", "r²SCAN DFPT Γ-point phonons with their ground state (16 atoms, 240 k-points): 2.1 min on 16 vCPUs (AMD EPYC).", "r²SCAN single point with band energies, 2 runs (16 atoms, 48 k-points): 13 s (bands at 189 k-points) and 21 s (bands at 393 k-points) on 16 vCPUs (AMD EPYC).", "r²SCAN single point with band energies (16 atoms, 48 k-points, bands at 1 k-point): 10 s on 4 vCPUs (AMD EPYC).", "Together these used 61 vCPU-minutes."]}}